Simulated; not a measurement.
{"title": "Selective deposition: HfCl₄ [hafnium tetrachloride] on a layer of the inhibitor AcOH [acetic acid] on amorphous Al₂O₃ with 7.2 OH per nm²", "layer": {"each_molecule_binds_by": "AcOH + OH* → C₂H₃O₂* + H₂O", "molecules_in_the_full_cell": 6, "molecules_per_nm2": 5.4, "note": "The layer is taken as given here, whether or not it would form and last at a process's temperature."}, "notation": "A star marks what is bound to the surface, and an inhibitor's group is written as its formula in square brackets.", "series": [{"series": "Selective deposition: HfCl₄ [hafnium tetrachloride] on a layer of AcOH [acetic acid] on each surface", "what_changes": "the surface"}, {"series": "Selective deposition: each precursor on a layer of AcOH [acetic acid] on amorphous Al₂O₃ with 7.2 OH per nm²", "what_changes": "the precursor"}, {"series": "Selective deposition: HfCl₄ [hafnium tetrachloride] on a layer of each inhibitor on amorphous Al₂O₃ with 7.2 OH per nm²", "what_changes": "the inhibitor"}], "method": {"slab": "The slab was cut from a glass that the learned potential PET-MAD-S 1.6 quenched from the melt, and that r²SCAN+rVV10 relaxed to zero stress. Its lower part is held, and carries three split water molecules. That potential placed the water, and annealed the slab, and r²SCAN+rVV10 then chose among several forms. Learned potentials proposed the layer's packing. For this record DFT relaxed all but the 52 held atoms of the slab's 141 (Al₃₆C₁₂H₂₆O₆₇), in a periodic cell of 10.36 by 10.70 Å at 90° (1.11 nm²) that is 30 Å high. Those atoms and that height are the full layer's.", "dft": "Plane-wave PAW DFT, with a cutoff of 540 eV (around which the plane waves fade out), the Γ point alone, Gaussian smearing of 0.01 eV and a dipole correction. Each gas is one molecule in a box, at the same cutoff. Structures were converged on r²SCAN+rVV10's own forces, to 0.05 eV/Å, or at worst 0.1, unless a doubt says otherwise, by our optimiser, in which a learned potential only chooses the next point. Each energy is then a single point with a search for lower electronic states, magnetic ones included. The values in HSE06-D3(BJ), optB88-vdW, rev-vdW-DF2 and ωB97M-V are such single points on r²SCAN+rVV10's structures, and not those methods' own minima or saddles.", "search": "The structures were proposed by the potential PET-MAD (PET-MAD-S 1.6, learned from r²SCAN without spin), with D3(BJ) added. For binding, the whole precursor was dropped on the layer from up to 32 starts, and the lowest were briefly annealed with the layer. A reaction's own start counts as bound too, unless the potential's way in to it has a hump that would hinder it. A lower start behind such a hump is noted, or listed as a reaction if it binds by over 1.8 eV. Each search's energies count from the lowest, in DFT, of a few forms of the layer alone, among them any lower one that it had itself made. These reactions were searched, unless a note says otherwise: the sort that is fastest on the clean face and up to two others, at the roomiest places that the layer leaves, and the likeliest of a few sorts of attack on the inhibitor. For each, the precursor was lowered into the layer from up to 32 starts, held with its bonds half made, and annealed. The lowest structures were climbed to saddles, or scanned along those bonds. Where the top was low, the precursor was also drawn back out by stages, to look for a higher point on its way in. DFT then converged the best path's top and its products, but didn't follow the path between them. A saddle has a negative curvature in DFT along the reacting bonds, and may have soft unstable motions besides. Where none was reached, the top is a structure that springs held, without the springs' energy, which can lie above or below the true saddle. Where the way in has a top too, the values are for the one whose free energy at 500 K is estimated to be higher, and each rate takes whichever is higher by its own method and temperature. A second learned potential also annealed some of the best structures, and its structure is used where DFT found that clearly lower. A lower pose or path, or another reaction altogether, may exist.", "states": "All of these are r²SCAN+rVV10's, unless a key names another method. An atom's number is its place in the cell, and a bonded neighbour is any atom within about 1.3 times the sum of the covalent radii, which at a saddle can be a mere contact. Energies count from the surface before the step, with any arriving gas far away. A slab's gap and edges are those of the whole thin slab at its k-points, surface states and underside included, so they aren't the material's own. The dipole is the whole cell's, and is positive where its positive end is on top. The room above a site is the mean distance to the inhibitors' nearest heavy atom from points 1.5, 3 and 4.5 Å above it, each counted up to 6 Å. Positions are those of the precursor and the atoms that hold it, with the vacuum along +z.", "rates": "Rates are by transition-state theory, from each named method's energies on r²SCAN+rVV10's structures, with a value for each temperature. The spread is the range of the methods' logarithms. rev-vdW-DF2 and optB88-vdW are close kin, so their agreement shows little. Gases are ideal, with their translation, rigid rotation, symmetry number and spin. Calculated vibrations are r²SCAN+rVV10's harmonic ones, of the whole molecule and of the surface's light atoms that it engages. A small imaginary one counts as real, and any under 50 cm⁻¹ is raised to that. Vibrations from the clean face are r²SCAN+rVV10's harmonic ones for the same sort of state without the inhibitor, so they leave out any entropy that crowding takes. Estimated vibrations come from a rule of ours, which turns a gas's rigid motions into soft vibrations and is fitted to calculated ones, so their prefactors are only typical ones. On 919 calculated states, most of them outside that fit, it misses the free energy's thermal part by 12% on average (about 13-fold in a rate at 280 °C), and by far more with bulky ligands, so it's shifted to match a like calculated state where there is one. Every site is taken to cover 0.2 nm², to match the calculated one, to ignore its neighbours and to trap each molecule that strikes it while it's empty. Desorption follows from that by detailed balance. “At once” marks a constant over kT/h, about 10¹³ s⁻¹, where this theory fails and no spread is given. A reaction's rate is how fast an unreacted site is converted for good, if that were its only reaction. A product can fall back until its by-product leaves, or until a further step uses it up, which is assumed to take a second. Only the time that a site spends unreacted is counted, so a rate can exceed that step's. The rate includes the wait for a molecule, so it can't exceed the collisions, and methods that all reach that limit may still differ on the barrier. Tunnelling, other conformers and a weakly bound molecule's free gliding are left out, so the spread isn't the whole error. These are single steps on an ideal face, and not rates of growth."}, "known_errors": ["This method's transition states missed our check against measurements: r²SCAN+rVV10 put 18 of 19, mostly of small molecules on silicon and metals, lower against the gas than experiments do, and was off by 0.38 eV on average (76% of their mean size, or 3.7 decades in a rate at 250 °C), and rev-vdW-DF2 by 0.30 eV (59%). A second check judged r²SCAN+rVV10's mean errors by pass marks that we fixed beforehand. Its measurements are mostly of small molecules, and its desorptions mostly of weakly bound ones, near 200 K. The 55 free-energy barriers to desorption from metals were 22% off, mostly too high, which passes, but is no better than guessing one value for all (rev-vdW-DF2 was 30% off, mostly too low, and misses). Without Au and Ag r²SCAN+rVV10's error is 32%, which would miss. The 31 on bare oxides and graphite were 18% off, which passes (rev-vdW-DF2 was 29% off, and misses). The 20 prefactors of desorption were 1.5 decades off, mostly too high, which only just passes, but is no better than guessing one value for all. The 16 free-energy barriers to a first reaction on metals were 26% off, mostly too low, which misses (rev-vdW-DF2 was 26% off, mostly too low, and misses). The 14 free-energy barriers to a layer's decomposition on metals were 51% off, mostly too high, which misses, and is no better than guessing one value for all (rev-vdW-DF2 was 50% off, and misses). The worst was four times too high, in a perfect layer that left its fragments no free site, and 3 more layers gave no value. The 10 chances that a precursor reacts at a collision were 4.2 decades off, too high in 8, which misses, and is no better than guessing one value for all (rev-vdW-DF2 was 4.0 decades off, too high in 8, and misses). About half of those references are our estimates from the dose that saturates a face, whereas the calculation is for its best site. The 12 chances that H₂ or CH₄ reacts at a collision with a metal were 1.6 decades off, too high in 12, which passes (rev-vdW-DF2 was 1.0 decades off, too high in 10, and passes). The 43 full layers' densities were 27% off, which misses. On metals the outcome was right for 42 of 43 molecules that react on heating, and 18 of 27 that leave whole, which misses. Another 5 of its slowest cases hadn't ended. No rate was checked for a precursor of Mo, Ru or Hf, on a native oxide, or for any precursor on a layer.", "The layer is one packing in a small periodic cell, on an ideal slab, and a missing molecule repeats in every cell. A real layer has a range of gaps, and boundaries and dirt, and can spread aside to make room. A co-reactant can also change it, as by hydrolysing a silane's remaining ligands. So these numbers don't say whether a real film grows. No barrier in a layer has been checked against a measurement.", "Forty cases on layers were searched again, from another seed and with twice the effort. In r²SCAN+rVV10, 76 bound states moved by 0.06 eV on average (5% of the binding), and three were lower by 0.2 to 0.9 eV. 126 reactions' tops moved by 0.15 eV (13% of their mean distance from the gas's level): 12 were lower by 0.2 to 1.3 eV, and 14 higher by 0.2 to 1.0. So the fastest rate at 250 °C moved over a hundredfold on 17 of 75 faces. Both searches share their potentials and their rules for sites, and can miss the same path.", "Outside the rates, energies are electronic ones, extrapolated to no smearing, with no zero-point, thermal or entropy terms and no spin–orbit coupling. They hold for this slab and coverage, and the slab's size wasn't varied for this case.", "These are calculated steps on ideal slabs, and no forecast of whether or where a film grows, even where the methods agree. A rule that we built on such steps called 22 of 50 published cases of selective deposition rightly (44%), where always saying “no selectivity” gets 25.", "The Al₂O₃ slab isn't in its lowest form. The values here count from the slab as it was prepared, unless they say otherwise."], "doubts": ["This is one patch of 1.1 nm² of one glass, whose sites differ from each other and from other patches'."], "on_the_full_layer": {"the_layer_alone": {"room_above_the_roomiest_site_Å": 2.9, "gap_eV": {"r²SCAN+rVV10": 4.34, "HSE06-D3(BJ)": 5.64}, "band_edges_from_the_vacuum_eV": {"r²SCAN+rVV10": {"highest_filled": -5.87, "lowest_empty": -1.53}, "HSE06-D3(BJ)": {"highest_filled": -6.76, "lowest_empty": -1.12}}, "dipole_e_Å": 0.2}, "binding": {"doubts": ["Some of these results are doubtful; see the notes after them."], "value": {"quantity": "adsorption energy of the whole precursor, which is negative where it binds", "eV": {"r²SCAN+rVV10": -1.88, "HSE06-D3(BJ)": -1.84, "optB88-vdW": -1.75, "rev-vdW-DF2": -1.5, "ωB97M-V": -2.04}, "agreement": "The slab's 5 methods with dispersion agree on the sign, and span 0.54 eV, or 29% of r²SCAN+rVV10's value."}, "held_by": "bonding of its Hf to an inhibitor's O", "shortest_distances_Å": {"its Hf to an inhibitor's O": 2.19}, "height_of_its_Hf_above_the_undisturbed_layer's_highest_heavy_atom_Å": 1.0, "bader_charge_of_the_bound_molecule_e": -0.09, "changes_among_the_surface's_own_bonds": "Al87–O116 parted", "notes_on_the_results": {"doubts": ["The search met a form of the layer that lies 0.28 eV below the one that it was given, and its energies count from that.", "The search moved inhibitors by up to 2.3 Å across the face, and the energies include that. No barrier to those moves was calculated, so the layer may block more than this shows."]}}, "reactions": [{"sort": "exchange of its Cl with the face's O–H", "equation": "O–H* + HfCl₄ → O–HfCl₃* + HCl", "outcome": "Its products didn't keep their bonds as DFT relaxed them."}, {"sort": "an attack at the O that anchors the inhibitor, with a ligand going to the face's Al", "equation": "[C₂H₃O₂]* + HfCl₄ → Cl* + [C₂H₃O₂]HfCl₃*", "outcome": "DFT converged a saddle, which in the learned potential leads from the whole precursor to the products. On the way in between the inhibitors, the potential found no hump that lay above both its own top of the reaction and a level 1.1 eV under the gas.", "values": [{"quantity": "energy of the saddle, from the layer and the gas apart", "eV": {"r²SCAN+rVV10": 0.2, "HSE06-D3(BJ)": 0.31, "optB88-vdW": 0.31, "rev-vdW-DF2": 0.56, "ωB97M-V": 0.03}, "agreement": "The slab's 5 methods with dispersion agree on the sign, and span 0.53 eV, or 265% of r²SCAN+rVV10's value."}, {"quantity": "barrier, from the bound precursor to the saddle", "eV": {"r²SCAN+rVV10": 2.08, "HSE06-D3(BJ)": 2.15, "optB88-vdW": 2.06, "rev-vdW-DF2": 2.06, "ωB97M-V": 2.07}, "agreement": "The slab's 5 methods with dispersion span 0.09 eV, or 4% of r²SCAN+rVV10's value."}, {"quantity": "reaction energy with all the products on the surface, from the layer and the gas apart", "eV": {"r²SCAN+rVV10": 0.19, "HSE06-D3(BJ)": 0.3, "optB88-vdW": 0.31, "rev-vdW-DF2": 0.55, "ωB97M-V": 0.03}, "agreement": "The slab's 5 methods with dispersion agree on the sign, and span 0.52 eV, or 274% of r²SCAN+rVV10's value."}], "states": [{"state": "the reaction's top", "energy_eV": 0.2, "lengths_Å": {"Hf142–O137": 2.32, "Cl143–Al83": 2.44, "Hf142–Cl143": 3.35}, "height_of_its_Hf_above_the_undisturbed_layer's_highest_heavy_atom_Å": 0.1, "bonded_neighbours_Å": {"Al83": "O123 1.80, O77 1.80, O85 1.84, O138 1.87, Cl143 2.44", "O137": "C136 1.28, Al75 2.05, Hf142 2.32", "Hf142": "O102 2.17, O117 2.18, O137 2.32, Cl144 2.36, Cl145 2.36, Cl146 2.38", "Cl143": "Al83 2.44"}, "bader_charges_e": {"Al83": 2.59, "O137": -1.37, "Hf142": 2.59, "Cl143": -0.81}, "gap_eV": {"r²SCAN+rVV10": 4.1, "HSE06-D3(BJ)": 5.15}, "dipole_e_Å": -0.55}, {"state": "the products on the surface", "energy_eV": 0.19, "lengths_Å": {"Hf142–O137": 2.27, "Cl143–Al83": 2.33, "Hf142–Cl143": 3.84}, "height_of_its_Hf_above_the_undisturbed_layer's_highest_heavy_atom_Å": 0.1, "bonded_neighbours_Å": {"Al83": "O77 1.82, O123 1.83, O85 1.83, O138 1.89, Cl143 2.33", "O137": "C136 1.29, Al75 2.08, Hf142 2.27", "Hf142": "O117 2.14, O102 2.20, O137 2.27, Cl144 2.35, Cl146 2.37, Cl145 2.37", "Cl143": "Al83 2.33"}, "bader_charges_e": {"Al83": 2.58, "O137": -1.37, "Hf142": 2.59, "Cl143": -0.82}, "gap_eV": {"r²SCAN+rVV10": 3.84, "HSE06-D3(BJ)": 4.91}, "dipole_e_Å": -0.44}], "positions_Å": {"the reaction's top": "Al75 9.52 13.23 15.96; O77 9.22 11.65 15.11; Al83 8.09 10.53 15.95; O85 6.80 10.15 14.70; O102 10.74 13.73 17.34; O117 8.58 15.27 18.90; O123 7.54 9.08 16.86; C136 7.17 12.56 17.62; O137 8.34 13.07 17.63; O138 6.88 11.68 16.78; Hf142 9.86 13.56 19.32; Cl143 9.82 10.64 17.67; Cl144 10.99 15.30 20.44; Cl145 8.30 12.68 20.86; Cl146 11.60 12.11 20.03"}, "notes_on_the_results": {"doubts": ["The search met a form of the layer that lies 0.28 eV below the one that it was given, and its energies count from that."]}}], "not_searched": ["The clean face's reaction HfCl₄ → HfCl₃* + Cl* wasn't searched here."], "rates": {"celsius": [150, 250, 350], "gas_pressure_Pa": 10, "log10_collisions_with_a_site_per_second": [4.2, 4.1, 4.1], "the_whole_molecule": {"vibrations": "estimated", "entropy_of_adsorption_J_per_mol_K_at_250_C_and_1_bar": -208, "desorption": {"log10_prefactor_per_second_at_250_C": 18.7, "arrhenius_activation_energy_eV_at_250_C": {"r²SCAN+rVV10": 1.8, "rev-vdW-DF2": 1.41, "optB88-vdW": 1.66, "HSE06-D3(BJ)": 1.76, "ωB97M-V": 1.96}, "log10_rate_constant_per_second": {"r²SCAN+rVV10": [-2.7, 1.4, 4.2], "rev-vdW-DF2": [1.9, 5.1, 7.3], "optB88-vdW": [-1.1, 2.7, 5.3], "HSE06-D3(BJ)": [-2.2, 1.8, 4.5], "ωB97M-V": [-4.6, -0.1, 2.9], "spread": [6.5, 5.2, 4.4]}}, "log10_share_of_sites_taken_if_it_did_not_react": {"r²SCAN+rVV10": [0.0, 0.0, -0.4], "rev-vdW-DF2": [0.0, -1.0, -3.2], "optB88-vdW": [0.0, 0.0, -1.2], "HSE06-D3(BJ)": [0.0, 0.0, -0.6], "ωB97M-V": [0.0, 0.0, 0.0], "spread": [0.0, 1.0, 3.2]}}, "reactions": [{"equation": "[C₂H₃O₂]* + HfCl₄ → Cl* + [C₂H₃O₂]HfCl₃*, where the inhibitor's group is in square brackets", "note": "By r²SCAN+rVV10 at 150 °C its product mostly falls back, so its rate rests on the assumed further step, and would be higher if that is quicker.", "vibrations": "estimated", "over_its_transition_state_from_the_bound_molecule": {"log10_prefactor_per_second_at_250_C": 13.1, "arrhenius_activation_energy_eV_at_250_C": {"r²SCAN+rVV10": 2.12, "rev-vdW-DF2": 2.1, "optB88-vdW": 2.1, "HSE06-D3(BJ)": 2.19, "ωB97M-V": 2.12}, "log10_rate_constant_per_second": {"r²SCAN+rVV10": [-12.2, -7.3, -4.1], "rev-vdW-DF2": [-11.9, -7.2, -3.9], "optB88-vdW": [-11.9, -7.2, -3.9], "HSE06-D3(BJ)": [-13.0, -8.0, -4.6], "ωB97M-V": [-12.1, -7.3, -4.0], "spread": [1.1, 0.8, 0.7]}}, "log10_reverse_rate_constant_per_second": {"r²SCAN+rVV10": [12.5, 12.6, 12.7], "rev-vdW-DF2": [12.5, 12.6, 12.7], "optB88-vdW": [12.6, 12.7, 12.7], "HSE06-D3(BJ)": [12.5, 12.6, 12.7], "ωB97M-V": [12.6, 12.7, 12.7], "spread": [0.1, 0.1, 0.0]}, "log10_rate_of_first_reaching_its_product_per_site_per_second": {"r²SCAN+rVV10": [-12.2, -7.3, -4.4], "rev-vdW-DF2": [-11.9, -8.2, -7.1], "optB88-vdW": [-11.9, -7.2, -5.1], "HSE06-D3(BJ)": [-13.0, -8.0, -5.2], "ωB97M-V": [-12.1, -7.3, -4.0], "spread": [1.1, 1.0, 3.1]}, "log10_rate_per_site_per_second": {"r²SCAN+rVV10": [-24.6, -19.9, -17.1], "rev-vdW-DF2": [-24.4, -20.8, -19.8], "optB88-vdW": [-24.5, -19.8, -17.9], "HSE06-D3(BJ)": [-25.5, -20.6, -17.9], "ωB97M-V": [-24.6, -19.9, -16.8], "spread": [1.1, 1.0, 3.0]}}]}}, "on_the_layer_with_one_molecule_missing": {"the_layer_alone": {"room_above_the_roomiest_site_Å": 3.0, "gap_eV": {"r²SCAN+rVV10": 4.68, "HSE06-D3(BJ)": 5.75}, "band_edges_from_the_vacuum_eV": {"r²SCAN+rVV10": {"highest_filled": -5.97, "lowest_empty": -1.29}, "HSE06-D3(BJ)": {"highest_filled": -6.79, "lowest_empty": -1.04}}, "dipole_e_Å": 0.28}, "binding": {"origin": "It was proposed on the full layer, and DFT began from that layer's structures less the missing molecule, since the search here had found nothing as low.", "value": {"quantity": "adsorption energy of the whole precursor, which is negative where it binds", "eV": {"r²SCAN+rVV10": -1.74, "HSE06-D3(BJ)": -1.8, "optB88-vdW": -1.69, "rev-vdW-DF2": -1.43, "ωB97M-V": -1.91}, "agreement": "The slab's 5 methods with dispersion agree on the sign, and span 0.48 eV, or 28% of r²SCAN+rVV10's value."}, "held_by": "bonding of its Hf to an inhibitor's O and hydrogen bonding of its Cl to the face's H", "shortest_distances_Å": {"its Cl to the face's H": 2.18, "its Hf to an inhibitor's O": 2.12}, "height_of_its_Hf_above_the_undisturbed_layer's_highest_heavy_atom_Å": -0.4, "bader_charge_of_the_bound_molecule_e": -0.11, "changes_among_the_surface's_own_bonds": "Al88–O118 formed", "notes_on_the_results": {"doubts": ["The search met a form of the layer that lies 0.58 eV below the one that it was given, and its energies count from that."]}}, "reactions": [{"sort": "exchange of its Cl with the face's O–H", "equation": "O–H* + HfCl₄ → O–HfCl₃* + HCl", "outcome": "DFT converged a saddle, which in the learned potential leads from the whole precursor to the products.", "doubts": ["Some of these results are doubtful; see the notes after them."], "values": [{"quantity": "energy of the saddle, from the layer and the gas apart", "eV": {"r²SCAN+rVV10": 0.2, "HSE06-D3(BJ)": 0.13, "optB88-vdW": 0.16, "rev-vdW-DF2": 0.48, "ωB97M-V": 0.04}, "agreement": "The slab's 5 methods with dispersion agree on the sign, and span 0.44 eV, or 220% of r²SCAN+rVV10's value."}, {"quantity": "barrier, from the bound precursor to the saddle", "eV": {"r²SCAN+rVV10": 1.94, "HSE06-D3(BJ)": 1.93, "optB88-vdW": 1.85, "rev-vdW-DF2": 1.91, "ωB97M-V": 1.95}, "agreement": "The slab's 5 methods with dispersion span 0.10 eV, or 5% of r²SCAN+rVV10's value."}, {"quantity": "that top less the same reaction's on the clean face, each from its own reactants apart, in its own cell and at its own best site, which needn't be the same one", "eV": {"r²SCAN+rVV10": 1.89, "HSE06-D3(BJ)": 2.01, "optB88-vdW": 1.68, "rev-vdW-DF2": 1.8, "ωB97M-V": 1.96}, "agreement": "The slab's 5 methods with dispersion agree on the sign, and span 0.33 eV, or 17% of r²SCAN+rVV10's value."}, {"quantity": "reaction energy with its last product in the gas, from the layer and the gas apart", "eV": {"r²SCAN+rVV10": -0.29, "HSE06-D3(BJ)": -0.48, "optB88-vdW": -0.41, "rev-vdW-DF2": -0.12, "ωB97M-V": -0.54}, "agreement": "The slab's 5 methods with dispersion agree on the sign, and span 0.42 eV, or 145% of r²SCAN+rVV10's value."}], "states": [{"state": "the reaction's top", "energy_eV": 0.2, "lengths_Å": {"H101–Cl138": 1.42, "Hf137–O84": 2.16, "O84–H101": 1.52, "Hf137–Cl138": 2.58}, "height_of_its_Hf_above_the_undisturbed_layer's_highest_heavy_atom_Å": -2.8, "other_changes_among_the_surface's_own_bonds": "Al88–O119 formed, and Al63–O105 parted", "bonded_neighbours_Å": {"O84": "Al73 1.92, Al82 1.95, Hf137 2.16", "H101": "Cl138 1.42", "Hf137": "O84 2.16, O111 2.24, Cl140 2.32, Cl139 2.34, Cl141 2.38, Cl138 2.58", "Cl138": "H101 1.42, Hf137 2.58"}, "bader_charges_e": {"O84": -1.52, "H101": 0.45, "Hf137": 2.52, "Cl138": -0.48}, "gap_eV": {"r²SCAN+rVV10": 3.87, "HSE06-D3(BJ)": 5.19}, "dipole_e_Å": -0.2}, {"state": "the surface without what leaves", "energy_eV": -0.29, "lengths_Å": {"Hf137–O84": 1.99}, "height_of_its_Hf_above_the_undisturbed_layer's_highest_heavy_atom_Å": -3.0, "other_changes_among_the_surface's_own_bonds": "Al88–O119 formed, and Al63–O105 parted", "bonded_neighbours_Å": {"O84": "Al73 1.91, Al82 1.92, Hf137 1.99", "Hf137": "O84 1.99, O111 2.24, Cl141 2.33, Cl139 2.34, Cl140 2.35"}, "bader_charges_e": {"O84": -1.52, "Hf137": 2.51}, "gap_eV": {"r²SCAN+rVV10": 3.95, "HSE06-D3(BJ)": 5.28}, "dipole_e_Å": -0.08}], "positions_Å": {"the reaction's top": "Al73 3.74 8.32 14.66; Al82 5.46 11.06 14.08; O84 4.27 10.06 15.26; H101 5.32 9.52 16.21; O111 2.62 8.52 16.23; Hf137 3.35 10.41 17.18; Cl138 5.56 9.15 17.55; Cl139 4.10 12.61 17.43; Cl140 1.12 10.98 16.93; Cl141 3.05 9.76 19.45"}, "notes_on_the_results": {"doubts": ["In DFT its products didn't keep the equation's bonds while they lay together on the surface, so only their energy apart is given.", "The search met a form of the layer that lies 0.39 eV below the one that it was given, and its energies count from that.", "The search moved inhibitors by up to 3.7 Å across the face, and the energies include that. No barrier to those moves was calculated, so the layer may block more than this shows."]}}, {"sort": "an attack at the O that anchors the inhibitor, with a ligand going to the face's Al", "equation": "[C₂H₃O₂]* + HfCl₄ → Cl* + [C₂H₃O₂]HfCl₃*", "outcome": "Its products didn't keep their bonds as DFT relaxed them."}], "not_searched": ["The clean face's reaction HfCl₄ → HfCl₃* + Cl* wasn't searched here."], "rates": {"celsius": [150, 250, 350], "gas_pressure_Pa": 10, "log10_collisions_with_a_site_per_second": [4.2, 4.1, 4.1], "the_whole_molecule": {"vibrations": "estimated", "entropy_of_adsorption_J_per_mol_K_at_250_C_and_1_bar": -197, "desorption": {"log10_prefactor_per_second_at_250_C": 18.2, "arrhenius_activation_energy_eV_at_250_C": {"r²SCAN+rVV10": 1.75, "rev-vdW-DF2": 1.44, "optB88-vdW": 1.7, "HSE06-D3(BJ)": 1.82, "ωB97M-V": 1.92}, "log10_rate_constant_per_second": {"r²SCAN+rVV10": [-2.7, 1.3, 4.0], "rev-vdW-DF2": [1.0, 4.3, 6.5], "optB88-vdW": [-2.1, 1.8, 4.4], "HSE06-D3(BJ)": [-3.5, 0.7, 3.5], "ωB97M-V": [-4.7, -0.3, 2.6], "spread": [5.7, 4.6, 3.9]}}, "log10_share_of_sites_taken_if_it_did_not_react": {"r²SCAN+rVV10": [0.0, 0.0, -0.3], "rev-vdW-DF2": [0.0, -0.4, -2.5], "optB88-vdW": [0.0, 0.0, -0.5], "HSE06-D3(BJ)": [0.0, 0.0, -0.1], "ωB97M-V": [0.0, 0.0, 0.0], "spread": [0.0, 0.4, 2.5]}}, "reactions": [{"equation": "O–H* + HfCl₄ → O–HfCl₃* + HCl", "vibrations": "calculated and from the clean face and estimated", "over_its_transition_state_from_the_bound_molecule": {"log10_prefactor_per_second_at_250_C": 13.1, "arrhenius_activation_energy_eV_at_250_C": {"r²SCAN+rVV10": 1.93, "rev-vdW-DF2": 1.9, "optB88-vdW": 1.84, "HSE06-D3(BJ)": 1.92, "ωB97M-V": 1.94}, "log10_rate_constant_per_second": {"r²SCAN+rVV10": [-9.9, -5.5, -2.5], "rev-vdW-DF2": [-9.5, -5.2, -2.2], "optB88-vdW": [-8.8, -4.6, -1.7], "HSE06-D3(BJ)": [-9.8, -5.4, -2.4], "ωB97M-V": [-10.0, -5.6, -2.6], "spread": [1.2, 1.0, 0.9]}}, "log10_chance_that_a_colliding_molecule_reacts_before_it_leaves": {"r²SCAN+rVV10": [-7.2, -6.8, -6.5], "rev-vdW-DF2": [-10.5, -9.5, -8.7], "optB88-vdW": [-6.6, -6.4, -6.1], "HSE06-D3(BJ)": [-6.3, -6.1, -5.9], "ωB97M-V": [-5.2, -5.2, -5.2], "spread": [5.3, 4.3, 3.5]}, "log10_rate_per_site_per_second": {"r²SCAN+rVV10": [-9.9, -5.5, -2.8], "rev-vdW-DF2": [-9.5, -5.6, -4.7], "optB88-vdW": [-8.8, -4.6, -2.2], "HSE06-D3(BJ)": [-9.8, -5.4, -2.5], "ωB97M-V": [-10.0, -5.6, -2.6], "spread": [1.2, 1.0, 2.5]}}]}}, "run_times": ["annealing of the layer with the learned potential PET-MAD and D3(BJ), 2 runs (136 to 141 atoms): 583 to 832 s each on 16 vCPUs (AMD EPYC, Intel Xeon).", "search for the precursor's poses on the layer with the learned potential PET-MAD and D3(BJ), 2 runs (141 to 146 atoms): 1,605 to 1,673 s each on 16 vCPUs (AMD EPYC).", "search for the precursor's reaction in the layer with the learned potential PET-MAD and D3(BJ), 4 runs (141 to 146 atoms): 2,529 to 4,211 s each on 16 vCPUs (AMD EPYC, Intel Xeon).", "r²SCAN+rVV10 relaxation of a molecule in the DFT code, with the learned potential PET-MAD choosing the steps, 2 runs (2 to 5 atoms): 15 to 19 s each on 8 vCPUs (AMD EPYC).", "r²SCAN+rVV10 single point of a molecule in the DFT code, with a search for lower electronic states, 2 runs (2 to 5 atoms): 16 to 35 s each on 8 vCPUs (AMD EPYC).", "r²SCAN+rVV10 relaxation, with the learned potential PET-MAD choosing the steps, 21 runs (136 to 146 atoms): 24 to 217 s each on 16 vCPUs (AMD EPYC, Intel Xeon).", "anneals by molecular dynamics, and relaxations with a learned potential, and not DFT, 6 runs (141 to 146 atoms): 100 to 201 s each on one shared H100.", "r²SCAN+rVV10 single point, with a search for lower electronic states, 11 runs (136 to 146 atoms): 64 to 167 s each on 16 vCPUs (AMD EPYC, Intel Xeon).", "r²SCAN+rVV10 search for a saddle in the DFT code, with the learned potential PET-MAD choosing the steps, 2 runs (141 to 146 atoms): 71 to 117 s each on 16 vCPUs (AMD EPYC).", "rev-vdW-DF2 single point, with a search for lower electronic states, 4 runs (136 to 141 atoms): 50 to 63 s each on 16 vCPUs (AMD EPYC, Intel Xeon).", "optB88-vdW single point, with a search for lower electronic states, 4 runs (136 to 141 atoms): 62 to 79 s each on 16 vCPUs (AMD EPYC, Intel Xeon).", "HSE06-D3(BJ) single point, with a search for lower electronic states (141 atoms): 16 s on one H100.", "ωB97M-V single point, with a search for lower electronic states, 2 runs (136 to 141 atoms): 27 to 37 s each on one H200.", "rev-vdW-DF2 single point of a molecule in the DFT code, with a search for lower electronic states, 2 runs (2 to 5 atoms): 15 to 25 s each on 8 vCPUs (AMD EPYC).", "optB88-vdW single point of a molecule in the DFT code, with a search for lower electronic states, 2 runs (2 to 5 atoms): 11 to 25 s each on 8 vCPUs (AMD EPYC).", "HSE06-D3(BJ) single point of a molecule in the DFT code, with a search for lower electronic states, 2 runs (2 to 5 atoms): 14 to 31 s each on 8 vCPUs (AMD EPYC).", "ωB97M-V single point of a molecule in the DFT code, with a search for lower electronic states, 2 runs (2 to 5 atoms): 35 to 54 s each on 8 vCPUs (AMD EPYC).", "rev-vdW-DF2 single points on 3 structures in the DFT code, with a search for lower electronic states (146 atoms): 204 s on 16 vCPUs (AMD EPYC).", "optB88-vdW single points on 3 structures in the DFT code, with a search for lower electronic states (146 atoms): 192 s on 16 vCPUs (AMD EPYC).", "HSE06-D3(BJ) single points on 3 structures in the DFT code, with a search for lower electronic states (146 atoms): 38 s on one H200.", "ωB97M-V single points on 3 structures in the DFT code, with a search for lower electronic states (146 atoms): 86 s on one H200.", "HSE06-D3(BJ) single point, with a search for lower electronic states (136 atoms): 24 s on one H200.", "rev-vdW-DF2 single points on 4 structures in the DFT code, with a search for lower electronic states (141 atoms): 225 s on 16 vCPUs (AMD EPYC).", "optB88-vdW single points on 4 structures in the DFT code, with a search for lower electronic states (141 atoms): 214 s on 16 vCPUs (AMD EPYC).", "HSE06-D3(BJ) single points on 4 structures in the DFT code, with a search for lower electronic states (141 atoms): 58 s on one H200.", "ωB97M-V single points on 4 structures in the DFT code, with a search for lower electronic states (141 atoms): 102 s on one H200.", "r²SCAN+rVV10 force constants by finite differences in the DFT code, 2 runs (136 to 141 atoms): 309 to 587 s each on 16 vCPUs (Intel Xeon).", "r²SCAN+rVV10 force constants by finite differences in the DFT code (5 atoms): 127 s on 8 vCPUs (AMD EPYC).", "HSE06-D3(BJ) single point, with a search for lower electronic states, 2 runs (136 to 141 atoms): 138 to 169 s each on 16 vCPUs (AMD EPYC).", "ωB97M-V single point, with a search for lower electronic states, 2 runs (136 to 141 atoms): 446 to 1,811 s each on 16 vCPUs (AMD EPYC, Intel Xeon)."]}